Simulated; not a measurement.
{"film": "CuAl2", "face": "θ-CuAl₂(101)", "precursor": "Cu(hfac)(vtms)", "co_reactants": ["Al(C2H5)3"], "abbreviations": {"vtms": "vinyltrimethylsilane, SiC5H12", "Hhfac": "hexafluoroacetylacetone (enol), C5H2O2F6", "hfac": "hexafluoroacetylacetonate, C5HO2F6"}, "about": "A calculated cycle of thermal atomic layer deposition (ALD), in growth on one face of the film itself, so it says nothing of nucleation on another material. Its values are calculated, and use a measurement only where they say so. The precursor and the process may never have been tried, and volatility wasn't calculated. * marks an adsorbed species, (g) a gas and (s) a solid. Formulas show which atoms are joined, and no multiple bonds.", "caveat": "In rev-vdW-DF2's tests of this slab with Cl, CO and an adatom, a finer k-mesh than the energies' moved an energy of adsorption by up to 0.03 eV (2.5%), a wider cell (where the site was the same) by 0.01 eV (1.1%), and more held layers by 0.11 eV (10.4%), where the percentages are of those energies' mean size. By rev-vdW-DF2's static energies this ending would take up more Al even at the film's Al-poor limit, so a lone fragment here binds to a face that would probably be partly covered. The film is taken to be this form of the crystal, though it may grow in another, or be amorphous.", "series": ["Thermal ALD on θ-CuAl₂(101) with Al(C2H5)3, in which the metal's precursor changes", "Thermal ALD on θ-CuAl₂(101) from Cu(hfac)(vtms), in which the co-reactant changes", "Thermal ALD from Cu(hfac)(vtms) and Al(C2H5)3, in which the film or its face changes"], "conditions": "Cu(hfac)(vtms) at 10 Pa for 2 s, then Al(C2H5)3 at 100 Pa for 10 s, each followed by 5 s in vacuum. Single Al(C2H5)3 units are in equilibrium with larger molecules, which are taken to land as such units with no barrier.", "method": {"slab": "The slab was cut from the crystal at rev-vdW-DF2's lattice (a = 6.044, c = 4.870 Å), and is 6.3 Å thick, with its lowest 42% of atoms held and Al and Cu outermost. In rev-vdW-DF2 its surface energy is 20% above that of the lowest face that was tried, (001), at chemical potentials midway between those of the film's equilibria with its two neighbouring solids.", "dft": "Plane-wave PAW DFT in our DFT code. Each adsorbed fragment and each step was calculated alone on a slab about 11 to 14 Å wide. Learned potentials proposed poses and paths, and rev-vdW-DF2 gave the structures and the adsorbates' harmonic vibrations. r²SCAN+rVV10, optB88-vdW and RPBE are single points on those. optB88-vdW is close kin to rev-vdW-DF2, so their agreement shows little. RPBE has no dispersion, and can leave a molecule unbound on those structures, which acts as a false barrier to its landing, so its kinetics means little for bulky precursors.", "network": "The steps were listed by rule: the loss of each ligand, the scissions of small fragments, chosen transfers of H and of ligands, and the ways to volatile products. A step outside that list may be faster. A metal complex or silane that any of our cycles doses is taken only in the pose in which it lands, even where a step makes it on the face. Some have a form that is lower by 0.2 to about 2 eV, so such a step can be far too slow. A larger ligand breaks down only by the one or two routes that a rough search with the learned potential PET-MAD found easiest, and takes H in one order. That choice matters: for one Ru precursor, adding other cycles' carbon fragments cut the growth 7 to 600 times, and the precursor's own deposition thousands of times. The co-reactant by itself runs on all this cycle's steps, which depend on the precursor's ligands, so its own deposit, and whether growth counts as self-limited, can differ greatly between cycles on one face.", "rates": "Harmonic transition-state theory, on the adsorbates' own modes less a saddle's lowest, with those under 50 cm⁻¹ raised to that, and ideal gases with their full entropy. There's no tunnelling, and equivalent paths count once. Diffusion and a molecule's landing in its adsorbed state are assumed to have no barrier. An atom joins or leaves a solid, with no barrier, as a bare adatom. On a flat face a lone one usually lies well above the solid, so the last ligand may leave more easily at a real step or island. A metal atom can also do so with one of the face's O, as at a kink, and in a further run with one halogen. Either can give etching, which may or may not be real. Where DFT's layers of a compound film's own elements, or of Al or Zn, gather into islands, atoms also pass straight between those and the solids, which can speed etching as well as growth, though a step's values are a lone adatom's. Other atoms first have to leave theirs.", "simulation": "Our own mean-field rate equations, with 15 sites a nm² and nothing fitted to measurements, ran from the clean face for up to 100 cycles. Residues can go on building up for thousands, so even a growth that isn't marked as still changing may later fall, or stop. By-products never return, one with a metal, Si or B but no C or H leaves no faster than its vapour pressure in that functional allows (where it isn't also a reactant, and the calculated solids and 100 Pa of O2 can make it up; RPBE's is often many powers of ten above the others', and can give false etching), and the face keeps its structure. In a cycle, residues stay on top and block the face, and a solid that their chemical potentials favour is only noted. The precursor was also run by itself, on the steps that all its cycles on this face share, and once more with its metal's carbides, nitrides, oxides and phosphides free to grow and one atomic layer of the film within reach. Any carbon of its own can also become graphite, with no barrier, in a third such run, and in no other. In those three its own O, and its N except on a nitride, are crowded as its other fragments are. No other solid has a surface of its own, so the model can miss the growth of an oxide that ends a real window. The cycles ended sooner only where they repeated exactly, or were very slow to integrate. Any others are marked as still changing if their deposit varied by over 5% plus 0.005 atoms a nm² in the last 30, unless they swing. A swing's mean can depend on the time steps. The metal and each calculated compound of the film's two elements can grow, with no barrier to nucleation or to mixing, though a bare metal atom reaches a compound only through its pure solid, and one atomic layer of the earlier film can react in each cycle, or in the whole of a reactant's run by itself. Many windows rest on that depth. Bare foreign adatoms that are under 1e-20 a site name no solid, unless the face also holds islands of them, or bare carbon chains.", "crowding": "A fragment's binding weakens as in DFT's layers of it, or of one with the same two or more atoms other than H, and steeply beyond the densest, which a small cell can make too sharp for a large ligand. Any other, and NH3, is raised by the layer's spreading pressure times its van der Waals footprint, and if it's volatile by at most its binding. Any attraction in DFT's layers is left out, unless single atoms gather into islands. A gas with a calculated vapour pressure counts as volatile above 1e-4 Pa, a sharp switch that can itself start or stop the growth. Only this cycle's own layers lend their curves, so another cycle on this face may crowd the same fragment differently. A molecule that may lie on top of the layer takes almost no room, so one that evaporates slowly can pile up past a layer. A metal complex's saddle is raised as its reactants are, and any other by the mean of its two sides. There are no hydrogen bonds between unlike species, so NH3 and H2O are hindered too much. In 5678 of our rev-vdW-DF2 calculations of a fragment or a saddle in a layer of another, made after this rule was chosen, the mean rise was 0.52 eV, and 0.80 eV by this rule, whose mean error was 0.50 eV (77% of the rises' mean size). 40% of those layers were of O, CO, Cl or F, and 75% on pure metals. A full layer can jam, since a step's products need their whole size in it, which can give a false lack of growth. Growth can be very sensitive to those sizes: making one residue 7% smaller cut one cycle's a hundredfold, and giving fragments that differ only in H their own sizes, in place of one, moved some onsets by over 200 K, in several functionals alike. The model also assumes that H crowds only H, that bare metal atoms crowd only each other, that a co-reactant's own O, N, halogen, Si, B, Al or Zn species crowd only each other (but for O beside a halide or oxide precursor), and that all the rest crowd each other. In DFT's layers those groups do crowd each other. The assumption stands in for a real layer's defects and for reactions on top of it, so the groups' amounts can add up to more than a real face holds. One further run has a single group. Where a layer was calculated in two cells, and its lone fragment binds more strongly in the wider one than in the narrower, that gain is left out, as is any smaller repulsion."}, "checks_against_measurements": ["This model missed our pass mark against published processes (70% of each outcome right, and temperatures within 50 K, better than guessing their median and 75% in order). So did an earlier version, whose cases guided its changes. It ran at its own doses, on flat faces, and is fitted to no case, but wasn't built blind to any. Growth counted, self-limited or not, at any temperature that the paper tried, unless one foreign solid stayed favoured. The figures are rev-vdW-DF2's. Its new cases are too few for a pass. Of 6 processes that grew the metal, it grew it in 3, but all of those are just old cases with one more dose. In 6 that grew an oxide or a nitride, it grew no metal, but nothing else either. For 7 precursors, its temperatures of decomposition were a mean 219 K from the published ones (42% of the absolute temperature; +162 K with its sign), or 120 K (23%; +40 K) if their carbon can become graphite, against 85 K for guessing their median. Many of the published ones are only upper bounds, and one is disputed. On the old cases, which are no test of the changes, it grew the metal in 19 of the 24 that did (RPBE in 4, and rev-vdW-DF2 in 2 if every adsorbate crowds every other), and wrongly in 3 of the 11 that didn't. It was off by 78 K (16%; +58 K) in 18 lowest reported temperatures of growth, against 47 K for guessing, and by 267 K (50%; +255 K) in 8 of decomposition, or 126 K (24%; +37 K) with graphite, against 86 K. Temperatures outside 50 to 650 °C count as those ends, and without graphite 9 of the 15 precursors didn't decompose below 650 °C. Most of the processes that grew the metal burn the ligands of Ru, Rh or Ir, and none confirms the model's growth from a chloride, or of a silicide or an aluminide.", "The model also missed our pass mark on published processes for Co, Cu, Ni, Pt, W and four nitrides, with no silicide or aluminide among them. They were listed beforehand, but the model was then changed after runs on closely related cycles, and a few weren't calculated. In rev-vdW-DF2 it grew the metal in 13 of 15 that did (7 if every adsorbate crowds every other, and 4 in RPBE), though two of those were only a Cu precursor's own decomposition. The count stayed at 13 until more of nitrogen's steps were added, which made it 14, but that came after these results had been seen, so the gain is no test. It grew the metal in just 2 of 12 more that had been set aside as poorer tests. It grew a conducting nitride in 2 of 10 that did, and only from 450 °C. Of 28 that gave an oxide, another nitride or nothing, it wrongly grew the conductor in 11 (4 with that crowding), and nothing in 14. With O₂ or O₃ as the only co-reactant, all 12 processes of Co, Cu, Ni and W really gave oxides, but it gave the metal in 7. It was off by a mean 122 K (23% of the absolute temperature; +89 K with its sign) in 11 lowest reported temperatures of growth, most of all on the nitrides, against 79 K for guessing their median. In 11 temperatures of decomposition, many only bounds and none on Cu or Ni, it was off by 264 K (51%; +264 K), or 135 K (26%; +84 K) with graphite, against 66 K. Those figures count as 650 °C the 2 that didn't grow below that, and the 7 that didn't decompose (1 with graphite).", "Against the tabulated enthalpies of 26 whole reactions of 12 precursors (halides, carbonyls and RuO₄), for each molecule of precursor, the mean absolute error was 1.57 eV (47% of the mean size) in rev-vdW-DF2, 1.59 (47%) in r²SCAN+rVV10, 1.94 (57%) in optB88-vdW and 1.76 (52%) in RPBE. Every one was too far uphill in every method, so the methods' spread doesn't show this error. VASP repeated three of them in all but RPBE, and was a further 0.05 to 0.36 eV uphill (2% to 13% of the error). In rev-vdW-DF2, 93 differences between them of over 0.3 eV (5.1 on average) were 15% off, and 95% had the right sign. So rev-vdW-DF2 missed our pass mark (0.5 eV and 15%). For 3 that burn two precursors' ligands, the mean absolute error was 5.53 eV (8.9% of the mean size) in rev-vdW-DF2, 4.46 (7.1%) in r²SCAN+rVV10, 5.67 (9.1%) in optB88-vdW and 4.88 (7.8%) in RPBE. So rev-vdW-DF2 missed our pass mark (the same).", "Against 15 barriers of small molecules on Ru, Rh, Ir and NiAl, derived from measurements (three are those of functionals that match molecular beams, one of them RPBE), the mean absolute error was 0.41 eV (46% of the mean size) in rev-vdW-DF2, 0.50 (55%) in r²SCAN+rVV10, 0.35 (39%) in optB88-vdW and 0.16 (18%) in RPBE. On average rev-vdW-DF2 put the 7 from the gas 0.56 eV (77%) too low, the 5 splittings on the surface 0.29 eV (31%) too low and the 3 recombinations 0.28 eV (22%) too high. In rev-vdW-DF2, 29 differences between them of over 0.2 eV (0.87 on average) were 58% off, and 86% had the right sign. So rev-vdW-DF2 missed our pass mark (0.2 eV and 25%, with differences under 50% off and 85% right in sign). RPBE met it. Trends between faces are barely tested. No measured case had a halogen, a precursor or a large ligand, or was on Mo or a silicide.", "Against 9 binding energies of H, O and small molecules on Ru, Rh and Ir, derived from measurements, the mean absolute error was 0.33 eV (29% of the mean size) in rev-vdW-DF2, 0.49 (43%) in r²SCAN+rVV10, 0.33 (29%) in optB88-vdW and 0.29 (25%) in RPBE. In rev-vdW-DF2, all of them were too strong. RPBE's error is mostly that of NH₃ and two alkanes, which it binds too weakly or not at all. In rev-vdW-DF2, 7 differences between them of over 0.2 eV (0.61 on average) were 25% off, and 100% had the right sign. So rev-vdW-DF2 missed our pass mark (0.2 eV and 25%, with differences under 50% off and 85% right in sign). Trends between faces are barely tested. No measured case had a halogen, a precursor or a large ligand, or was on Mo or a compound."], "this_network": {"fragments": 104, "steps": {"with a saddle": 132, "with no saddle on their lowest proposed path": 2, "with an estimated top": 2, "dropped, since a fragment of theirs falls apart by itself": 1}, "layers": 17}, "how_steps_are_given": "Each functional's list is the reaction energy and the barrier (electronic, in eV), and log10 of the rate constant per second at 200, 300 and 400 °C. All are for the bare face, and count from reactants that lie apart, so crowding changes them. A rate is the constant times each reactant's coverage, and a landing's is for one site at its dose's pressure. The bonds and the prefactor are rev-vdW-DF2's, and the prefactor goes with the electronic barrier at 300 °C. The lists of fastest steps rank only scissions, chosen transfers and desorption, and not additions or most other reverse steps, which may be faster.", "cycle": {"simulation": "rev-vdW-DF2's at 400 °C", "outcome": "no growth of CuAl2, with solid C favoured; the co-reactant by itself, from the clean face, goes on depositing its own metal", "route": "A closed route for one unit of film, which doesn't run at any useful rate. It's pieced together from the commonest steps in any of that simulation's cycles, with a preference for taking up a co-reactant and for ordinary by-products.", "net": {"reaction": "Cu(hfac)(vtms)(g) + 2 Al(C2H5)3(g) → CuAl2(s) + vtms(g) + 3/5 CHCCHCCF2(g) + 6 C2H4(g) + 2 CO(g) + 1/2 H2(g) + 24/5 HF(g)", "electronic energy, and free energy at 200, 300 and 400 °C with each gas at 1 bar, in eV": {"rev-vdW-DF2": [7.26, -1.98, -3.73, -5.46], "r²SCAN+rVV10": [8.43, -0.81, -2.56, -4.29], "optB88-vdW": [7.41, -1.83, -3.58, -5.31], "RPBE": [5.18, -4.06, -5.8, -7.53]}, "agreement": "The functionals agree on the sign at 300 °C, where they differ by up to 3.24 eV, or 83% of its mean size.", "by_other_methods": {"about": "Enthalpy at 298 K, partly from measurement. The gases and the solid's free atoms are in each method, in Gaussians, with rev-vdW-DF2's vibrations. The atoms condense by their elements' measured enthalpies of sublimation (CRC Handbook, 2000), and a compound forms from its elements in rev-vdW-DF2. It has no spin–orbit coupling, whose lowering of a heavy atom would put deposition further downhill. No rate or simulation uses it. Against the tabulated enthalpies of 12 reductions of gaseous halides and oxides by H₂, the mean absolute error was 0.46 eV (20% of the mean size) in ωB97M-V, 0.55 (23%) in ωB97M(2) and 0.35 (15%) in CCSD(T). So ωB97M-V missed our pass mark (0.5 eV and 15%). On the 26 reactions by which the slabs' methods were checked, the mean absolute error was 0.72 eV (21% of the mean size) in ωB97M-V, 0.85 (25%) in ωB97M(2) and 0.32 (9.4%) in CCSD(T). On the 3 that burn ligands, the mean absolute error was 1.68 eV (2.7% of the mean size) in ωB97M-V, 1.68 (2.7%) in ωB97M(2) and 0.32 (2.1%) in CCSD(T) (on the 1 that gave a value). No scored case had Rh or Ir.", "enthalpy_at_25_°C_eV": {"CCSD(T)": 5.57, "ωB97M-V": 6.2, "ωB97M(2)": 6.31}}}, "doses": [{"dose": "Cu(hfac)(vtms)", "sum": "0.09286 CuAl2(s) + Cu(hfac)(vtms)(g) + 3/10 Al(C2H5)2* → 0.1214 Cu9Al4(s) + vtms(g) + 3/5 CCCHCC* + 3/5 C2H4(g) + 2 CO(g) + 1/2 H2(g) + 6 F*", "steps": [{"step": "Cu(hfac)(vtms)(g) → Cu(hfac)(vtms)*", "rev-vdW-DF2": [-2.15, 0.0, 3.6, 3.6, 3.5], "r²SCAN+rVV10": [-2.47, 0.0, 3.6, 3.6, 3.5], "optB88-vdW": [-2.48, 0.0, 3.6, 3.6, 3.5], "RPBE": [-0.21, 0.0, 0.0, -0.2, -0.4]}, {"step": "Cu(hfac)(vtms)* → Cu(vtms)* + hfac*", "rev-vdW-DF2": [-0.94, 0.07, 11.9, 12.1, 12.1], "r²SCAN+rVV10": [-1.11, 0.13, 11.2, 11.5, 11.7], "optB88-vdW": [-0.77, 0.06, 12.0, 12.1, 12.2], "RPBE": [-0.21, 0.0, 13.0, 13.1, 13.1], "bonds_at_the_saddle": "Cu–O 2.63 Å", "log10_prefactor": 12.6}, {"step": "hfac* → CF2C(O)CHC(CF3)O* + F*", "rev-vdW-DF2": [-1.23, 0.25, 10.7, 11.1, 11.4], "r²SCAN+rVV10": [-1.19, 0.29, 10.3, 10.8, 11.2], "optB88-vdW": [-1.32, 0.21, 11.2, 11.5, 11.8], "RPBE": [-1.88, 0.27, 10.5, 11.0, 11.3], "bonds_at_the_saddle": "C–F 1.96 Å", "log10_prefactor": 13.3}, {"step": "CF2C(O)CHC(CF3)O* → CF3C(O)CHC(CF)O* + F*", "rev-vdW-DF2": [-2.23, 0.25, 9.6, 10.0, 10.2], "r²SCAN+rVV10": [-2.35, 0.23, 9.8, 10.1, 10.3], "optB88-vdW": [-2.3, 0.21, 10.0, 10.3, 10.4], "RPBE": [-2.09, 0.58, 6.1, 7.0, 7.7], "bonds_at_the_saddle": "C–F 1.57 Å", "log10_prefactor": 12.1}, {"step": "CF3C(O)CHC(CF)O* → CF2C(O)CHC(CF)O* + F*", "rev-vdW-DF2": [-0.65, 0.61, 6.7, 7.7, 8.5], "r²SCAN+rVV10": [-0.86, 0.71, 5.5, 6.8, 7.7], "optB88-vdW": [-0.73, 0.58, 7.0, 8.0, 8.7], "RPBE": [-0.32, 0.84, 4.2, 5.7, 6.8], "bonds_at_the_saddle": "C–F 1.67 Å", "log10_prefactor": 13.1}, {"step": "CF2C(O)CHC(CF)O* → CC(O)CHC(CF2)O* + F*", "rev-vdW-DF2": [-2.23, 0.18, 11.1, 11.3, 11.5], "r²SCAN+rVV10": [-2.35, 0.39, 8.9, 9.5, 9.9], "optB88-vdW": [-2.3, 0.12, 11.8, 11.9, 12.0], "RPBE": [-2.06, 0.28, 10.0, 10.5, 10.8], "bonds_at_the_saddle": "C–F 1.75 Å", "log10_prefactor": 12.9}, {"step": "Cu(vtms)* → Cu* + vtms*", "rev-vdW-DF2": [-0.04, 0.39, 8.2, 8.9, 9.4], "r²SCAN+rVV10": [0.06, 0.54, 6.6, 7.6, 8.3], "optB88-vdW": [-0.13, 0.3, 9.2, 9.8, 10.1], "RPBE": [0.0, 0.48, 7.3, 8.1, 8.7], "bonds_at_the_saddle": "Cu–C 3.09 Å", "log10_prefactor": 12.4}, {"step": "CC(O)CHC(CF2)O* → CCCHC(CF2)O* + O*", "rev-vdW-DF2": [-1.09, 0.8, 5.4, 6.9, 7.9], "r²SCAN+rVV10": [-0.86, 1.1, 2.2, 4.3, 5.7], "optB88-vdW": [-1.24, 0.71, 6.3, 7.6, 8.6], "RPBE": [-0.98, 0.67, 6.7, 8.0, 8.9], "bonds_at_the_saddle": "C–O 1.97 Å", "log10_prefactor": 13.9}, {"step": "vtms* → vtms(g)", "rev-vdW-DF2": [0.89, 0.89, 8.9, 10.5, 11.5], "r²SCAN+rVV10": [1.03, 1.03, 7.4, 9.3, 10.5], "optB88-vdW": [0.98, 0.98, 8.0, 9.7, 10.9], "RPBE": [-0.17, 0.0, 13.0, 13.1, 13.1], "log10_prefactor": 18.3}, {"step": "CCCHC(CF2)O* → CCCHC(CF)O* + F*", "rev-vdW-DF2": [-1.53, 0.48, 7.6, 8.4, 9.0], "r²SCAN+rVV10": [-1.96, 0.33, 9.3, 9.8, 10.1], "optB88-vdW": [-1.62, 0.47, 7.8, 8.6, 9.1], "RPBE": [-1.38, 0.8, 4.2, 5.6, 6.6], "bonds_at_the_saddle": "C–F 1.73 Å", "log10_prefactor": 12.6}, {"step": "Al(C2H5)2* → Al(C2H5)* + C2H5*", "times": "3/10", "rev-vdW-DF2": [-0.14, 0.4, 7.8, 8.5, 9.0], "r²SCAN+rVV10": [-0.34, 0.22, 9.7, 10.1, 10.4], "optB88-vdW": [-0.02, 0.47, 7.0, 7.9, 8.5], "RPBE": [-0.2, 0.55, 6.2, 7.2, 7.9], "bonds_at_the_saddle": "Al–C 2.47 Å", "log10_prefactor": 12.0}, {"step": "CCCHC(CF)O* → CCCHC(C)O* + F*", "rev-vdW-DF2": [-1.94, 5.5, 6.7, 7.6], "r²SCAN+rVV10": [-2.04, 0.83, 4.0, 5.5, 6.5], "optB88-vdW": [-2.03, 0.63, 6.2, 7.3, 8.0], "RPBE": [-2.03, 0.98, 2.5, 4.2, 5.4], "bonds_at_the_saddle": "C–F 1.71 Å", "log10_prefactor": 12.8}, {"step": "CCCHC(C)O* → CCCHCC* + O*", "rev-vdW-DF2": [-0.78, 1.23, 0.6, 2.8, 4.3], "r²SCAN+rVV10": [-0.78, 1.2, 0.9, 3.0, 4.6], "optB88-vdW": [-0.88, 1.28, 0.0, 2.3, 3.9], "RPBE": [-0.38, 1.44, -1.7, 0.9, 2.8], "bonds_at_the_saddle": "C–O 1.65 Å", "log10_prefactor": 13.6}, {"step": "CCCHCC* → CCHCC* + C*", "times": "2/5", "rev-vdW-DF2": [0.84, 1.74, -5.2, -2.1, 0.2], "r²SCAN+rVV10": [0.95, 1.88, -6.7, -3.2, -0.8], "optB88-vdW": [0.75, 1.63, -4.1, -1.1, 1.0], "RPBE": [0.96, 1.71, -4.9, -1.8, 0.4], "bonds_at_the_saddle": "C–C 2.45 Å", "log10_prefactor": 13.2}, {"step": "Al(C2H5)* → Al* + C2H5*", "times": "3/10", "rev-vdW-DF2": [0.07, 0.75, 4.4, 5.7, 6.7], "r²SCAN+rVV10": [-0.01, 0.78, 4.0, 5.4, 6.4], "optB88-vdW": [0.07, 0.77, 4.1, 5.5, 6.5], "RPBE": [0.21, 0.95, 2.2, 4.0, 5.2], "bonds_at_the_saddle": "Al–C 2.34 Å", "log10_prefactor": 12.3}, {"step": "CCHCC* → CHCC* + C*", "times": "2/5", "rev-vdW-DF2": [-0.06, 1.02, 3.0, 4.9, 6.2], "r²SCAN+rVV10": [-0.1, 0.96, 3.6, 5.4, 6.6], "optB88-vdW": [-0.1, 0.96, 3.7, 5.4, 6.6], "RPBE": [-0.11, 0.99, 3.3, 5.1, 6.4], "bonds_at_the_saddle": "C–C 2.23 Å", "log10_prefactor": 13.9}, {"step": "C2H5* → C2H4* + H*", "times": "3/5", "rev-vdW-DF2": [0.65, 1.35, -0.5, 1.8, 3.4], "r²SCAN+rVV10": [0.65, 1.48, -1.9, 0.6, 2.4], "optB88-vdW": [0.63, 1.39, -0.9, 1.4, 3.1], "RPBE": [0.85, 1.42, -1.3, 1.2, 2.9], "bonds_at_the_saddle": "C–H 1.70 Å", "log10_prefactor": 13.6}, {"step": "CHCC* → CCC* + H*", "times": "2/5", "rev-vdW-DF2": [1.65, -3.1, -0.3, 1.7], "r²SCAN+rVV10": [0.61, 1.69, -3.6, -0.6, 1.4], "optB88-vdW": [0.66, 1.66, -3.2, -0.4, 1.6], "RPBE": [0.7, 1.72, -3.9, -0.9, 1.2], "bonds_at_the_saddle": "C–H 1.69 Å", "log10_prefactor": 14.2}, {"step": "C2H4* → C2H4(g)", "times": "3/5", "rev-vdW-DF2": [0.51, 0.51, 11.4, 12.2, 12.8], "r²SCAN+rVV10": [0.61, 0.61, 10.3, 11.4, 12.1], "optB88-vdW": [0.55, 0.55, 10.9, 11.8, 12.5], "RPBE": [-0.09, 0.0, 13.0, 13.1, 13.1], "log10_prefactor": 16.7}, {"step": "CCC* → C2* + C*", "times": "2/5", "rev-vdW-DF2": [0.56, 1.51, -2.5, 0.2, 2.1], "r²SCAN+rVV10": [0.51, 1.56, -3.1, -0.2, 1.7], "optB88-vdW": [0.51, 1.48, -2.2, 0.5, 2.3], "RPBE": [0.75, 1.55, -3.0, -0.2, 1.8], "bonds_at_the_saddle": "C–C 1.95 Å", "log10_prefactor": 13.5}, {"step": "C2* → 2 C*", "times": "2/5", "rev-vdW-DF2": [0.2, 1.51, -3.0, -0.2, 1.7], "r²SCAN+rVV10": [0.33, 1.71, -5.1, -1.9, 0.2], "optB88-vdW": [0.16, 1.45, -2.4, 0.3, 2.1], "RPBE": [0.11, 1.6, -3.9, -1.0, 1.1], "bonds_at_the_saddle": "C–C 2.15 Å", "log10_prefactor": 13.1}, {"step": "C* + O* → CO*", "times": "2", "rev-vdW-DF2": [1.52, 2.09, -9.1, -5.2, -2.5], "r²SCAN+rVV10": [1.65, 2.23, -10.5, -6.4, -3.5], "optB88-vdW": [1.73, 2.18, -10.1, -6.0, -3.2], "RPBE": [1.18, 1.85, -6.6, -3.2, -0.7], "bonds_at_the_saddle": "C–O 1.94 Å", "log10_prefactor": 13.1}, {"step": "CO* → CO(g)", "times": "2", "rev-vdW-DF2": [0.7, 0.7, 9.4, 10.6, 11.4], "r²SCAN+rVV10": [0.74, 0.74, 8.9, 10.2, 11.1], "optB88-vdW": [0.67, 0.67, 9.7, 10.8, 11.6], "RPBE": [0.06, 0.06, 13.0, 13.1, 13.1], "log10_prefactor": 16.7}, {"step": "2 H* → H2*", "times": "1/2", "rev-vdW-DF2": [0.45, 1.13, 1.8, 3.9, 5.4], "r²SCAN+rVV10": [0.78, 1.2, 1.1, 3.3, 4.8], "optB88-vdW": [0.41, 1.2, 1.1, 3.3, 4.9], "RPBE": [0.34, 1.17, 1.5, 3.6, 5.1], "bonds_at_the_saddle": "H–H 1.23 Å", "log10_prefactor": 13.9}, {"step": "H2* → H2(g)", "times": "1/2", "rev-vdW-DF2": [0.04, 0.04, 11.5, 11.4, 11.4], "r²SCAN+rVV10": [0.04, 0.04, 11.6, 11.5, 11.4], "optB88-vdW": [0.06, 0.06, 11.4, 11.3, 11.3], "RPBE": [-0.01, 0.0, 12.1, 11.9, 11.7], "log10_prefactor": 11.8}, {"step": "Cu* → Cu(s)", "reaction_energy_eV": {"rev-vdW-DF2": 0.0, "r²SCAN+rVV10": 0.02, "optB88-vdW": -0.02, "RPBE": 0.13}}, {"step": "9/4 Cu(s) + Al* → 1/4 Cu9Al4(s)", "times": "0.2519", "reaction_energy_eV": {"rev-vdW-DF2": -0.71, "r²SCAN+rVV10": -0.7, "RPBE": -0.72}}, {"step": "3 Cu(s) + Al* → Cu3Al(s)", "times": "0.1444", "reaction_energy_eV": {"rev-vdW-DF2": -0.78, "r²SCAN+rVV10": -0.77, "optB88-vdW": -0.75, "RPBE": -0.78}}, {"step": "3 Cu3Al(s) + Al* → Cu9Al4(s)", "times": "0.04815", "reaction_energy_eV": {"rev-vdW-DF2": -0.5, "r²SCAN+rVV10": -0.5, "optB88-vdW": -0.5, "RPBE": -0.51}}, {"step": "9/14 CuAl2(s) → 1/14 Cu9Al4(s) + Al*", "times": "0.1444", "reaction_energy_eV": {"rev-vdW-DF2": 0.14, "r²SCAN+rVV10": 0.04, "optB88-vdW": 0.16, "RPBE": 0.14}}]}, {"dose": "Al(C2H5)3", "sum": "0.1214 Cu9Al4(s) + 2 Al(C2H5)3(g) + 3/5 CCCHCC* + 6 F* → 1.093 CuAl2(s) + 3/10 Al(C2H5)2* + 3/5 CHCCHCCF2(g) + 27/5 C2H4(g) + 24/5 HF(g)", "steps": [{"step": "Al(C2H5)3(g) → Al(C2H5)3*", "times": "2", "rev-vdW-DF2": [-1.17, 0.0, 4.9, 4.8, 4.8], "r²SCAN+rVV10": [-1.39, 0.0, 4.9, 4.8, 4.8], "optB88-vdW": [-1.23, 0.0, 4.9, 4.8, 4.8], "RPBE": [0.08, 0.08, -1.6, -1.2, -0.9]}, {"step": "Al(C2H5)3* → Al(C2H5)2* + C2H5*, with no saddle by assumption", "times": "2", "note": "Many starts of Al(C2H5)3* fell apart as they relaxed on the learned potential PET-MAD, so the simulation lets it split and rejoin with no saddle, beside any path that has one. DFT didn't test that.", "reaction_energy_eV": {"rev-vdW-DF2": -0.3, "r²SCAN+rVV10": -0.35, "optB88-vdW": -0.31, "RPBE": -0.51}}, {"step": "Al(C2H5)2* → Al(C2H5)* + C2H5*", "times": "17/10", "values": "as above"}, {"step": "CCCHCC* + F* → CCCHCCF*", "times": "3/5", "rev-vdW-DF2": [1.75, 2.18, -11.3, -7.2, -4.4], "r²SCAN+rVV10": [1.88, 2.36, -13.2, -8.8, -5.8], "optB88-vdW": [1.81, 2.22, -11.7, -7.6, -4.7], "RPBE": [1.47, 2.07, -10.1, -6.3, -3.6], "bonds_at_the_saddle": "C–F 1.53 Å", "log10_prefactor": 11.9}, {"step": "CCCHCCF* + F* → CCCHCCF2*", "times": "3/5", "rev-vdW-DF2": [1.42, 1.99, -9.7, -5.9, -3.3], "r²SCAN+rVV10": [1.61, 2.15, -11.3, -7.3, -4.5], "optB88-vdW": [1.5, 2.09, -10.7, -6.8, -4.0], "RPBE": [1.49, 2.04, -10.2, -6.3, -3.7], "bonds_at_the_saddle": "C–F 1.47 Å", "log10_prefactor": 11.6}, {"step": "Al(C2H5)* → Al* + C2H5*", "times": "17/10", "values": "as above"}, {"step": "C2H5* → C2H4* + H*", "times": "27/5", "values": "as above"}, {"step": "CCCHCCF2* + H* → CHCCHCCF2*", "times": "3/5", "rev-vdW-DF2": [-0.2, 1.08, 2.1, 4.1, 5.4], "r²SCAN+rVV10": [-0.09, 1.1, 1.9, 3.9, 5.3], "optB88-vdW": [-0.25, 1.19, 1.0, 3.1, 4.6], "RPBE": [-0.2, 1.12, 1.7, 3.7, 5.1], "bonds_at_the_saddle": "C–H 1.70 Å", "log10_prefactor": 13.6}, {"step": "CHCCHCCF2* → CHCCHCCF2(g)", "times": "3/5", "rev-vdW-DF2": [3.09, 3.09, -12.4, -6.7, -2.8], "r²SCAN+rVV10": [3.39, 3.39, -15.6, -9.4, -5.0], "optB88-vdW": [3.18, 3.18, -13.4, -7.5, -3.5], "RPBE": [1.79, 1.79, 1.4, 4.7, 6.9], "log10_prefactor": 20.4}, {"step": "C2H4* → C2H4(g)", "times": "27/5", "values": "as above"}, {"step": "2/19 Cu9Al4(s) + Al* → 9/19 Cu2Al3(s)", "times": "1.154", "reaction_energy_eV": {"rev-vdW-DF2": -0.13, "r²SCAN+rVV10": -0.08, "optB88-vdW": -0.17, "RPBE": -0.12}}, {"step": "Cu2Al3(s) + Al* → 2 CuAl2(s)", "times": "0.5464", "reaction_energy_eV": {"rev-vdW-DF2": -0.18, "r²SCAN+rVV10": 0.04, "optB88-vdW": -0.13, "RPBE": -0.19}}, {"step": "F* + H* → HF*", "times": "24/5", "rev-vdW-DF2": [1.54, 1.57, -3.4, -0.6, 1.4], "r²SCAN+rVV10": [1.84, 1.87, -6.7, -3.3, -0.9], "optB88-vdW": [1.62, 1.67, -4.5, -1.5, 0.6], "RPBE": [1.45, 1.59, -3.7, -0.8, 1.2], "bonds_at_the_saddle": "F–H 1.13 Å", "log10_prefactor": 13.1}, {"step": "HF* → HF(g)", "times": "24/5", "rev-vdW-DF2": [0.26, 0.26, 11.5, 11.9, 12.2], "r²SCAN+rVV10": [0.27, 0.27, 11.5, 11.9, 12.1], "optB88-vdW": [0.27, 0.27, 11.4, 11.8, 12.1], "RPBE": [0.06, 0.06, 13.0, 13.1, 13.1], "log10_prefactor": 14.2}]}]}, "competing_reactions": {"fastest_steps_of_each_reactant_and_ligand": {"Cu(hfac)(vtms)*": [{"step": "Cu(hfac)(vtms)* → Cu(vtms)* + hfac*", "values": "as above"}, {"step": "Cu(hfac)(vtms)* → Cu(hfac)* + vtms*", "rev-vdW-DF2": [-0.89, 0.24, 10.6, 11.0, 11.4], "r²SCAN+rVV10": [-1.03, 0.25, 10.4, 10.9, 11.3], "optB88-vdW": [-0.76, 0.25, 10.5, 11.0, 11.3], "RPBE": [-0.45, 0.2, 11.0, 11.4, 11.7], "bonds_at_the_saddle": "Cu–C 2.54 Å", "log10_prefactor": 13.1}, {"step": "Cu(hfac)(vtms)* + H* → Cu(vtms)* + Hhfac*", "note": "Its top isn't a converged saddle, but is held where a learned potential's was.", "rev-vdW-DF2": [-0.34, 0.75, 5.8, 7.2, 8.1], "r²SCAN+rVV10": [-0.51, 1.2, 1.1, 3.3, 4.8], "optB88-vdW": [-0.09, 0.84, 4.9, 6.4, 7.5], "RPBE": [-0.13, 1.02, 3.0, 4.8, 6.1], "log10_prefactor": 13.8}, {"step": "Cu(hfac)(vtms)* → Cu(hfac)(vtms)(g)", "rev-vdW-DF2": [2.15, 2.15, -4.1, -0.2, 2.5], "r²SCAN+rVV10": [2.47, 2.47, -7.5, -3.0, 0.1], "optB88-vdW": [2.48, 2.48, -7.6, -3.1, 0.0], "RPBE": [0.21, 0.21, 13.0, 13.1, 13.1], "log10_prefactor": 18.7}], "Al(C2H5)3*": [{"step": "Al(C2H5)3* → Al(C2H5)2* + C2H5*", "note": "Its lowest proposed path had no saddle. Any further barrier is the height of a pose on that path over the lowest one.", "rev-vdW-DF2": [-0.3, 0.06, 11.2, 11.3, 11.4], "r²SCAN+rVV10": [-0.35, 0.06, 11.2, 11.4, 11.4], "optB88-vdW": [-0.31, 0.08, 11.0, 11.2, 11.3], "RPBE": [-0.51, 0.05, 11.3, 11.4, 11.5], "log10_prefactor": 11.9}, {"step": "Al(C2H5)3* → Al(C2H5)3(g)", "rev-vdW-DF2": [1.17, 1.17, 6.1, 8.1, 9.5], "r²SCAN+rVV10": [1.39, 1.39, 3.8, 6.2, 7.9], "optB88-vdW": [1.23, 1.23, 5.5, 7.6, 9.0], "RPBE": [-0.08, 0.0, 13.0, 13.1, 13.1], "log10_prefactor": 18.4}], "vtms*": [{"step": "vtms* → vtms(g)", "values": "as above"}, {"step": "vtms* → Si(CH3)3* + CH2CH*", "rev-vdW-DF2": [0.06, 1.19, -0.6, 1.6, 3.2], "r²SCAN+rVV10": [-0.11, 1.13, 0.1, 2.2, 3.7], "optB88-vdW": [0.13, 1.31, -1.8, 0.6, 2.3], "RPBE": [0.03, 1.38, -2.5, 0.0, 1.8], "bonds_at_the_saddle": "C–Si 2.52 Å", "log10_prefactor": 12.2}, {"step": "vtms* → Si(CH3)2(CHCH2)* + CH3*", "rev-vdW-DF2": [0.2, 1.44, -2.0, 0.6, 2.5], "r²SCAN+rVV10": [0.04, 1.28, -0.4, 2.0, 3.7], "optB88-vdW": [0.24, 1.55, -3.2, -0.3, 1.7], "RPBE": [0.37, 1.65, -4.2, -1.2, 1.0], "bonds_at_the_saddle": "Si–C 2.48 Å", "log10_prefactor": 13.3}], "hfac*": [{"step": "hfac* → CF2C(O)CHC(CF3)O* + F*", "values": "as above"}, {"step": "hfac* → CF3CCHC(CF3)O* + O*", "note": "In DFT further bonds parted beyond its top.", "rev-vdW-DF2": [-1.4, 0.42, 9.0, 9.7, 10.2], "r²SCAN+rVV10": [-1.34, 0.51, 8.0, 8.9, 9.5], "optB88-vdW": [-1.56, 0.36, 9.6, 10.2, 10.6], "RPBE": [-1.53, 0.56, 7.5, 8.5, 9.2], "bonds_at_the_saddle": "C–O 1.84 Å", "log10_prefactor": 13.4}, {"step": "hfac* → CF3C(O)CC(CF3)O* + H*", "rev-vdW-DF2": [0.4, 1.56, -1.8, 0.8, 2.7], "r²SCAN+rVV10": [0.22, 1.52, -1.3, 1.3, 3.1], "optB88-vdW": [0.38, 1.63, -2.5, 0.2, 2.2], "RPBE": [0.41, 1.61, -2.3, 0.4, 2.4], "bonds_at_the_saddle": "C–H 1.63 Å", "log10_prefactor": 14.6}], "C2H5*": [{"step": "C2H5* → CH3CH* + H*", "rev-vdW-DF2": [0.55, 1.26, 0.5, 2.6, 4.1], "r²SCAN+rVV10": [0.49, 1.24, 0.8, 2.9, 4.3], "optB88-vdW": [0.59, 1.33, -0.3, 2.0, 3.6], "RPBE": [0.7, 1.42, -1.2, 1.3, 2.9], "bonds_at_the_saddle": "C–H 1.91 Å", "log10_prefactor": 13.7}, {"step": "C2H5* → C2H4* + H*", "values": "as above"}, {"step": "C2H5* → CH2* + CH3*", "rev-vdW-DF2": [0.41, 1.98, -7.0, -3.5, -1.0], "r²SCAN+rVV10": [0.29, 2.06, -7.9, -4.2, -1.6], "optB88-vdW": [0.39, 1.99, -7.1, -3.6, -1.1], "RPBE": [0.54, 2.09, -8.2, -4.4, -1.8], "bonds_at_the_saddle": "C–C 2.40 Å", "log10_prefactor": 13.9}]}, "the_precursor_alone": {"about": "One dose and purge of the precursor on the clean face at 400 °C, in rev-vdW-DF2's simulation.", "gases_given_off_less_taken_up_per_nm2": {"Cu(hfac)(vtms)(g)": -1.2, "vtms(g)": 1.2}, "left_on_each_nm2": {"F*": 7.3, "Al*": 4.3, "O*": 2.1, "CCCHCC*": 0.86, "Cu*": 0.63, "CCCHC(C)O*": 0.35}, "one_of_its_routes": "CuAl2(s) + Cu(hfac)(vtms)(g) → 2 CuAl(s) + vtms(g) + CCCHC(C)O* + 6 F* + O*", "steps": [{"step": "Cu(hfac)(vtms)(g) → Cu(hfac)(vtms)*", "values": "as above"}, {"step": "Cu(hfac)(vtms)* → Cu(vtms)* + hfac*", "values": "as above"}, {"step": "hfac* → CF2C(O)CHC(CF3)O* + F*", "values": "as above"}, {"step": "CF2C(O)CHC(CF3)O* → CF3C(O)CHC(CF)O* + F*", "values": "as above"}, {"step": "CF3C(O)CHC(CF)O* → CF2C(O)CHC(CF)O* + F*", "values": "as above"}, {"step": "CF2C(O)CHC(CF)O* → CC(O)CHC(CF2)O* + F*", "values": "as above"}, {"step": "Cu(vtms)* → Cu* + vtms*", "values": "as above"}, {"step": "CC(O)CHC(CF2)O* → CCCHC(CF2)O* + O*", "values": "as above"}, {"step": "vtms* → vtms(g)", "values": "as above"}, {"step": "CCCHC(CF2)O* → CCCHC(CF)O* + F*", "values": "as above"}, {"step": "CCCHC(CF)O* → CCCHC(C)O* + F*", "values": "as above"}, {"step": "Cu* → Cu(s)", "values": "as above"}, {"step": "CuAl2(s) → CuAl(s) + Al*", "reaction_energy_eV": {"rev-vdW-DF2": 0.08, "r²SCAN+rVV10": -0.05, "optB88-vdW": 0.08, "RPBE": 0.08}}, {"step": "Cu(s) + Al* → CuAl(s)", "reaction_energy_eV": {"rev-vdW-DF2": -0.46, "r²SCAN+rVV10": -0.43, "optB88-vdW": -0.48, "RPBE": -0.46}}]}, "by_thermodynamics": {"about": "Each reactant's most favourable overall reaction by itself or with the film, whatever its rate, among the calculated solids and this network's gases, by rev-vdW-DF2's free energy at 300 °C.", "Cu(hfac)(vtms)": {"reaction": "49/3 CuAl2(s) + Cu(hfac)(vtms)(g) → 2/3 Al2O3(s) + 3 Al4C3(s) + 2 AlF3(s) + 52/3 CuAl(s) + SiC(s) + 13/2 H2(g)", "electronic energy, and free energy at 200, 300 and 400 °C with each gas at 1 bar, in eV": {"rev-vdW-DF2": [-26.06, -28.66, -28.89, -29.12], "r²SCAN+rVV10": [-29.19, -31.79, -32.02, -32.25], "optB88-vdW": [-29.01, -31.61, -31.84, -32.07], "RPBE": [-19.35, -21.95, -22.18, -22.41]}, "agreement": "The functionals agree on the sign at 300 °C, where they differ by up to 9.84 eV, or 34% of its mean size."}, "Al(C2H5)3": {"reaction": "7 CuAl2(s) + Al(C2H5)3(g) → 2 Al4C3(s) + 7 CuAl(s) + 15/2 H2(g)", "electronic energy, and free energy at 200, 300 and 400 °C with each gas at 1 bar, in eV": {"rev-vdW-DF2": [-0.59, -4.89, -5.46, -6.04], "r²SCAN+rVV10": [-1.11, -5.41, -5.98, -6.56], "optB88-vdW": [-1.54, -5.85, -6.41, -7.0], "RPBE": [1.91, -2.39, -2.96, -3.54]}, "agreement": "The functionals agree on the sign at 300 °C, where they differ by up to 3.45 eV, or 66% of its mean size."}}, "decomposition_in_the_gas": {"method": "Single points in Gaussian bases in our DFT code, on PBE0-D3(BJ) structures, for the single steps that a search with the learned potential OrbMol-v2 found likeliest. Saddles have transition-state theory's rates, and bonds that break without one a ceiling, from rejoining at every collision. The rates are for 10 Pa of the vapour in 100 Pa of N2, and are forward ones alone, so less is lost where the products rejoin. Surfaces, chains and routes of several steps aren't counted, and can be far faster. Against 5 measured rates of silanes' and aluminium alkyls' eliminations at high pressure, the rates were off by a mean factor of 18.1 in ωB97M-V, 19.8 in PBE0-D3(BJ) and 86.0 in r²SCAN-D4. As free-energy barriers, in ωB97M-V, 8 differences between them of over 0.2 eV (0.68 on average) were 29% off, and 100% had the right sign. So ωB97M-V missed our pass mark (tenfold, with differences under 50% off and 85% right in sign). No transition metal's rate was checked, nor the slowing at low pressure. These rates aren't in the simulation.", "Cu(hfac)(vtms)": {"fastest_at_400_°C": "Cu(hfac)(vtms) → Cu(hfac) + vtms", "log10 of a ceiling on the calculated channels' forward rate per second at 200, 300 and 400 °C": {"ωB97M-V": [1.1, 4.4, 6.4], "PBE0-D3(BJ)": [-0.4, 3.1, 5.6], "r²SCAN-D4": [-4.1, 0.1, 3.0], "ωB97M(2)": [-2.0, 1.8, 4.5], "CCSD(T)": [-1.2, 2.4, 5.0]}}, "Al(C2H5)3": {"fastest_at_400_°C": "Al(C2H5)3 → AlH(C2H5)2 + C2H4", "log10 of the calculated channels' forward rate per second at 200, 300 and 400 °C": {"ωB97M-V": [-1.5, 1.0, 2.8], "PBE0-D3(BJ)": [-0.8, 1.6, 3.3], "r²SCAN-D4": [0.5, 2.6, 4.2], "ωB97M(2)": [-2.0, 0.6, 2.4], "CCSD(T)": [-1.8, 0.8, 2.6]}}}}, "simulated_growth": {"about": "Simulated every 25 °C. Growth is the metal's atoms a nm² in the last cycle, and counts from 0.15. It's unlimited, as in chemical vapour deposition, if it's over 30 or if a dose of the precursor by itself still deposits over a quarter as much after 200 to 1,900 s of it, on the shared steps, which lack any traps or routes that this cycle's add. That deposit may then still be changing, by tenfold or more. What one reactant deposits otherwise is named at about that share, and etching is a net loss of the metal. Such rates assume an endless supply of gas. Self-limited growth needn't be saturated, since the cycle may clear the residues that stop a reactant by itself. A window is where growth is self-limited, the metal's share of the deposit is within 9 at.% of the film's, the precursor doesn't go on depositing with its residues, and no foreign solid is named. One is named only if it's favoured at the end of every dose (in unlimited growth, of the precursor's), among the elements and the incomplete set of compounds, nearly all binary, that were calculated. The face also has to hold over one atom a nm² of each of its foreign elements, even if only in whole ligands, so a solid may be favoured within a window too. Of several, the one that gains most for each of its atoms is named, though another may be more stable. Where the cycles swing, and no solid passes that test in all of them, one that passes it in over half of them is named. All four functionals put every checked deposition from a halide, a carbonyl or RuO4 too far uphill, by about half of its enthalpy's mean size, so a lack of growth, or etching, may be false even where they agree.", "doubt": "As the precursor lands, a ligand already lets go of much of its hold on the metal, so its binding includes that, and its first barriers aren't those of the whole molecule. Whether a search finds such a form is partly chance, and can make similar precursors' binding differ by over 2 eV. The precursor's carbon has no sink in the model's main runs, so any that stays shuts the face, and limits the growth by assumption. A lack of deposition by the precursor alone, or a window's upper end, is therefore no sign that it's stable. In the other limit, if its carbon can also become graphite with no barrier, which may be too easy, the precursor alone still stops up to 650 °C in rev-vdW-DF2. Other residues, or fragments that don't reach bare C, can still shut the face, so that is no sign of stability either. Near or below the simulated amounts of F*, DFT's layers rebuild the face or react, so their saturation is unsure, and a real face may go on reacting.", "rev-vdW-DF2": {"outcomes": {"50 to 150 °C": "no growth of CuAl2, with solid AlF3 favoured", "175 to 200 °C": "no growth of CuAl2, with solid AlF3 favoured; the co-reactant by itself, from the clean face, goes on depositing its own metal", "225 to 625 °C": "no growth of CuAl2, with solid C favoured; the co-reactant by itself, from the clean face, goes on depositing its own metal", "650 °C": "the cycles deposit an excess of the co-reactant's metal, off the film's composition, with solid C favoured; the co-reactant by itself, from the clean face, goes on depositing its own metal"}, "°C": [100, 150, 200, 250, 300, 350, 400], "Cu in a cycle": [0, 0, 0, 0, 0, 0, 0], "Al in a cycle": [0, 0, 0, 0, 0, 0, 0], "Cu from the precursor alone, with no sink for its carbon": [0, 0, 0, 0, 0, 0, 0], "Cu from the precursor alone, if its residues can form solids, and its carbon graphite, with no barrier": [0, 0, 0, 0, 0, 0, 0], "atoms from Al(C2H5)3 alone, in one dose after a long exposure of the clean face": [0, 0.14, 3.7, 54, 470, 3200, 15000], "still_changing_in_the_last_cycle": "475 to 500 °C", "where_the_layer_swings_from_cycle_to_cycle_so_that_the_last_ones'_mean_is_given": "525 to 550 °C", "C left in broken ligands by its first dose": [8.1, 7.2, 6.5, 6.2, 6.2, 6.1, 6.0], "at_400_°C_where_the_cycles_give_no_growth": {"left_on_each_nm2": {"F*": 7.2, "Al*": 5.4, "O*": 2.3, "CCCHCC*": 1.1}}}, "r²SCAN+rVV10": {"outcomes": {"50 to 100 °C": "no growth of CuAl2, with solid AlF3 favoured", "125 to 250 °C": "no growth of CuAl2, with solid C favoured", "275 °C": "no growth of CuAl2, with solid AlF3 favoured", "300 to 650 °C": "no growth of CuAl2, with solid C favoured"}, "°C": [100, 150, 200, 250, 300, 350, 400], "Cu in a cycle": [0, 0, 0, 0, 0, 0, 0], "Al in a cycle": [0, 0, 0, 0, 0, 0, 0], "Cu from the precursor alone, with no sink for its carbon": [0, 0, 0, 0, 0, 0, 0], "Cu from the precursor alone, if its residues can form solids, and its carbon graphite, with no barrier": [0, 0, 0, 0, 0, 0, 0], "still_changing_in_the_last_cycle": "450 and 575 to 650 °C", "C left in broken ligands by its first dose": [9.2, 7.8, 7.2, 7.1, 7.0, 6.5, 6.1], "at_400_°C_where_the_cycles_give_no_growth": {"left_on_each_nm2": {"F*": 7.3, "Al*": 5.0, "O*": 2.1, "CCCHCC*": 0.84}}}, "optB88-vdW": {"outcomes": {"50 to 100 °C": "no growth of CuAl2, with solid AlF3 favoured", "125 to 150 °C": "no growth of CuAl2, with solid C favoured", "175 to 525 °C": "no growth of CuAl2, with solid C favoured; the co-reactant by itself, from the clean face, goes on depositing its own metal", "550 to 650 °C": "the cycles deposit an excess of the co-reactant's metal, with solid C favoured; the co-reactant by itself, from the clean face, goes on depositing its own metal"}, "°C": [100, 150, 200, 250, 300, 350, 400], "Cu in a cycle": [0, 0, 0, 0, 0, 0, 0], "Al in a cycle": [0, 0, 0, 0, 0, 0, 0], "Cu from the precursor alone, with no sink for its carbon": [0, 0, 0, 0, 0, 0, 0], "Cu from the precursor alone, if its residues can form solids, and its carbon graphite, with no barrier": [0, 0, 0, 0, 0, 0, 0], "atoms from Al(C2H5)3 alone, in one dose after a long exposure of the clean face": [0, 0.053, 1.6, 26, 250, 1600, 7200], "still_changing_in_the_last_cycle": "450 °C", "C left in broken ligands by its first dose": [7.4, 6.5, 6.2, 6.2, 6.2, 6.2, 6.1], "at_400_°C_where_the_cycles_give_no_growth": {"left_on_each_nm2": {"F*": 7.2, "Al*": 5.3, "O*": 2.3, "CCCHCC*": 1.0}}}, "RPBE": {"outcomes": {"50 °C": "no growth of CuAl2, with solid Al2O3 favoured", "75 to 250 °C": "no growth of CuAl2, with solid C favoured", "275 to 350 °C": "no growth of CuAl2, with solid Al2O3 favoured; the co-reactant by itself, from the clean face, goes on depositing its own metal", "375 to 575 °C": "the cycles deposit an excess of the co-reactant's metal, with solid Al2O3 favoured; the co-reactant by itself, from the clean face, goes on depositing its own metal", "600 to 625 °C": "growth, off the film's composition, with solid Al2O3 favoured; the co-reactant by itself, from the clean face, goes on depositing its own metal", "650 °C": "growth, off the film's composition; the co-reactant by itself, from the clean face, goes on depositing its own metal"}, "°C": [100, 150, 200, 250, 300, 350, 400], "Cu in a cycle": [0, 0, 0, 0.0078, 0.0079, 0.017, 0.018], "Al in a cycle": [0, 0, 0, 0.01, 0.12, 1.0, 4.3], "Cu from the precursor alone, with no sink for its carbon": [0, 0, 0, 0, 0, 0, 0], "Cu from the precursor alone, if its residues can form solids, and its carbon graphite, with no barrier": [0, 0, 0, 0, 0, 0, 0], "atoms from Al(C2H5)3 alone, in one dose after a long exposure of the clean face": [0, 0, 0, 0.1, 0.85, 3.6, 8.0], "still_changing_in_the_last_cycle": "75 to 125, 300 and 375 to 500 °C", "C left in broken ligands by its first dose": [2.0, 2.3, 1.6, 1.4, 1.4, 1.5, 1.5], "at_350_°C_where_the_cycles_give_no_growth": {"left_on_each_nm2": {"Al*": 13, "O*": 6.1, "F*": 3.2}, "most_limiting_step": "The face is still slowly filling with O, of which the doses remove less than they bring."}}, "rev-vdW-DF2, if every adsorbate crowds every other": {"50 to 175 °C": "no growth of CuAl2, with solid AlF3 favoured", "200 to 225 °C": "no growth of CuAl2, with solid C favoured", "250 to 525 °C": "no growth of CuAl2, with solid C favoured; the co-reactant by itself, from the clean face, goes on depositing its own metal", "550 °C": "no growth of CuAl2, with solid Al2O3 favoured; the co-reactant by itself, from the clean face, goes on depositing its own metal", "575 °C": "the cycles deposit an excess of the co-reactant's metal, with solid Al2O3 favoured; the co-reactant by itself, from the clean face, goes on depositing its own metal", "600 to 650 °C": "the cycles deposit an excess of the co-reactant's metal, off the film's composition, with solid Al2O3 favoured; the co-reactant by itself, from the clean face, goes on depositing its own metal"}}, "one_simulated_cycle": {"about": "Cycle 100 of rev-vdW-DF2's simulation at 400 °C, on each nm². Only the largest amounts are given.", "doses": [{"dose": "Cu(hfac)(vtms)", "gases_given_off_less_taken_up": {}, "left_after_its_purge": {"F*": 7.2, "Al*": 5.4, "O*": 2.3, "CCCHCC*": 1.1, "Cu*": 0.44, "CCCHC(C)O*": 0.098}, "change_in_solids": {}}, {"dose": "Al(C2H5)3", "gases_given_off_less_taken_up": {}, "left_after_its_purge": {"F*": 7.2, "Al*": 5.4, "O*": 2.3, "CCCHCC*": 1.1, "Cu*": 0.44, "CCCHC(C)O*": 0.098}, "change_in_solids": {}}]}, "simulated_window_up_to_400_°C": {"rev-vdW-DF2": "none", "r²SCAN+rVV10": "none", "optB88-vdW": "none", "RPBE": "none", "agreement": "No functional has one.", "rev-vdW-DF2, if every adsorbate crowds every other": "none"}}